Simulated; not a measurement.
{"property": "capture of carriers at a defect's level", "host": "crystalline InGaZnO₄, with Ga and Zn ordered in rows", "formula": "InGaZnO4", "space_group": "P2/m", "defect": "a vacancy of In", "symbol": "v_In", "level": "(-1/-2)", "lies_on": "site 2 of In's 2 kinds (6 O at a mean 2.19 Å in the crystal)", "series": ["Capture at the levels of v_In in crystalline InGaZnO₄, with Ga and Zn ordered in rows", "Capture at the (-1/-2) level of v_In in crystalline InGaZnO₄, with Ga and Zn ordered in rows, alone and with a neighbouring defect", "Capture at the (-1/-2) level of defects on a site of In in crystalline InGaZnO₄, with Ga and Zn ordered in rows", "Capture at the (-1/-2) level of a vacancy on a cation's site, in several hosts"], "method": "Every value is calculated by DFT, and not measured, in our plane-wave PAW DFT code. Each is under its method's name: the screened hybrid HSE06; DD-r²SCAN, which is r²SCAN with a share of 1/ε∞ = 0.247 of unscreened exact exchange; the middle-range hybrid HISS; or plain r²SCAN, whose gap is too narrow. The cell has 168 sites, on r²SCAN's lattice, with one mean-value k-point and smooth cutoffs centred on 510 eV (HSE06 and HISS) and 540 eV (DD-r²SCAN and r²SCAN). Each charge's start came from a search of many sites, shapes and spins in r²SCAN and HSE06, on an earlier build. HSE06 relaxed those starts. To find two states that a downhill path joins, one charge's structure is then given the other charge and relaxed. Each method relaxed both states at those spins, and followed each along the line through the minima, with closed shells kept unpolarised. Lower electronic states were searched for at both minima's structures, and not at the other points. The points take a looser SCF tolerance than the default, which moved a test's energy by under 0.2 meV. Where the carrier leaves its orbital on the defect, the difference of the two curves is extended as a straight line. Levels have Kumagai and Oba's correction (Phys. Rev. B 89, 195205), and count from that method's own band edges. The ions beyond the cell are added, as a second vibration that a point charge displaces, to the relaxation energies, Huang–Rhys factors, light, barriers and cross-sections. Cross-sections follow Alkauskas, Yan and Van de Walle (Phys. Rev. B 90, 075202), on each method's anharmonic curves. All take HSE06's electron–phonon coupling with the bands within 26 meV of the edge, uncorrected for the cell's charge, and a point charge's Sommerfeld factor at HSE06's harmonic mean mass. That analysis is by our own code. There is no spin–orbit coupling, dispersion term, vibrational entropy or narrowing of the gap by vibrations.", "lab_check": {"result": "This kind missed most of the marks that were set before it was compared with measurements. Only its levels passed. The figures are HSE06's, mostly for Si, Ge and GaN, and no gate oxide or silicon nitride was checked.", "levels": "Passed in HSE06 and DD-r²SCAN, and missed in the other two. 55 of 57 were found, and missed by 0.13 eV on average (10% of the gap), and by up to 0.67. DD-r²SCAN's missed by 0.13, HISS's by 0.18 and r²SCAN's by 0.28. Differences within a host missed by 0.14 eV, which is 90% of their mean size, though those over 0.2 eV had the right sign in 93% of pairs. The only three in oxides (Ga₂O₃ and ZnO) were all about 0.4 eV too shallow (34 to 71% of their depth). HSE06's gaps of GaN and AlN are 8% too narrow, and the other hybrids' 5 to 16% too wide. Oxides' gaps may be further off.", "relaxation_energies": "Missed. 20 were too large by 0.17 eV on average (53% of the measured mean), as an offset and not a factor, and the other hybrids' were larger still. In GaN about 0.07 eV of that comes from how the measured ones are defined. Changes within a host were good to 28%, and those over 0.1 eV had the right sign in 96% of pairs. Ten phonon energies were 37% too low, largely as they leave out the ions beyond the cell.", "light": "Missed. All 16 energies were too low, by 0.45 eV on average (17%; DD-r²SCAN's missed by 12% and HISS's by 11%) and by up to 1.3 in ZnO, though changes over 0.2 eV within a host all had the right sign. Ten widths in GaN were within 11% on average, but their order was unreliable.", "cross_sections": "Missed badly. 30 of 44 got a value. The 16 that release under three times their relaxation energy were off by a median factor of 10, and by up to 10⁵. The other 14 were off by a median factor of about 6,000, and by up to 10¹⁰ or more, nearly all too low, as were all 7 at attractive centres.", "barriers": "Missed. The cross-sections' own had a value for only 11, which missed by 0.02 eV on average, or as much as their size. Of the 16 classical barriers on the curves, 8 were under 0.1 eV, and the rest were 0.12 to 2.3 eV. So a high barrier or a small cross-section here doesn't show that the real capture is slow."}, "known_error": "A random sample, of 69 levels of 25 defects, was repeated in HSE06 in a cell about twice as large, at one k-point. In gaps over 2 eV the levels moved by 0.3% of the gap on average, the relaxation energies by 1.5% of their mean and the barriers by 5% of theirs. In narrower gaps those were 1.3%, 7% and 27%, the last mostly in a few cases. Cross-sections typically moved under twofold, but at worst by over 10⁵ (in Ge). By the later, fuller set of those repeats, about one in nine distances between the minima, and one in seven Huang–Rhys factors, moved by 10% or more. Searching 26 crossings in all coordinates changed their barriers by about 20% of their mean, and lowered 5 by over 0.1 eV. In a small cell, VASP's HSE06 repeated 172 sums of the two relaxation energies to 0.3% of their mean in the wider gaps, and to 0.5% in the narrower. In one more it ended in another electronic state, and was 55% higher. A barrier that rests on an extended curve is rough. Searching 61 defects again, with three times the random moves, found a lower state at 7 of their 183 stable charges (4%).", "definitions": "Q is the mass-weighted distance along the straight line from the higher charge's minimum (x = 0) to the lower's (x = 1). A charge's relaxation energy is its energy at the other's structure above its own minimum. Its phonon energy is from the cell's curvature along Q about that minimum, and its Huang–Rhys factor counts the phonons in its relaxation. A barrier on the curves is the least classical energy at which the two states meet, with the carrier at its band's edge. Tunnelling or a crossing off the line can make a real activation energy far lower, and a repulsive centre's field adds to it. Marcus's is (released − λ)²/4λ, for the mean relaxation energy λ, where the two are within twofold. A capture is inverted if it releases more than the final charge's relaxation energy. Light's energies are vertical ones, between the level and that band's edge. They're given where they lie in the gap and both charges keep the carrier on the defect, and don't show that it glows. A width is at half height, for a Gaussian. It takes one vibration along the line for all those in the cell, and so is narrower than they would give wherever soft and stiff ones both take part. A cross-section is for direct capture by many phonons alone, into one final structure, and is the coefficient over √(3kT/m), with the density-of-states mass. It leaves out capture through excited or hydrogen-like states, other vibrations, Auger capture and light, so a real one can be far larger. The carrier is taken to be in its band, though many oxides trap holes by themselves. A host's atom between the sites, with an empty site beside it, has sometimes just swung aside by about 1 Å, with its bonds whole. A small v is a vacancy.", "notes_with_values_in_HSE06_unless_they_name_another_method": ["Some of these results are doubtful; see the notes after them."], "band_gap_eV": {"HSE06": 3.02, "DD-r²SCAN": 4.08, "HISS": 4.04, "r²SCAN": 1.79}, "level_above_valence_band_eV": {"HSE06": 1.29, "DD-r²SCAN": 1.98, "HISS": 1.88, "r²SCAN": 0.43}, "distance_between_the_minima_u½Å": {"HSE06": 2.94, "DD-r²SCAN": 3.06, "HISS": 3.14, "r²SCAN": 1.22}, "longest_move_of_an_atom_Å": {"HSE06": 0.19, "DD-r²SCAN": 0.19, "HISS": 0.21, "r²SCAN": 0.06}, "part_of_each_relaxation_energy_from_ions_beyond_the_cell_eV": 0.26, "states": [{"charge": -1, "net_spin_μB": 2, "structure_in_HSE06": "A 6-fold site of In is empty.", "relaxation_is_a_rough_one_from_an_extended_curve_in": "HSE06 and r²SCAN", "relaxation_energy_eV": {"HSE06": 1.03, "DD-r²SCAN": 1.18, "HISS": 1.27, "r²SCAN": 0.33}, "phonon_energy_meV": {"HSE06": 27, "DD-r²SCAN": 28, "HISS": 28, "r²SCAN": 21}, "Huang_Rhys_factor": {"HSE06": 32.0, "DD-r²SCAN": 37.0, "HISS": 40.0, "r²SCAN": 7.0}}, {"charge": -2, "net_spin_μB": 1, "structure_in_HSE06": "A 6-fold site of In is empty.", "relaxation_energy_eV": {"HSE06": 1.18, "DD-r²SCAN": 1.3, "HISS": 1.38, "r²SCAN": 0.39}, "phonon_energy_meV": {"HSE06": 33, "DD-r²SCAN": 33, "HISS": 33, "r²SCAN": 26}, "Huang_Rhys_factor": {"HSE06": 32.0, "DD-r²SCAN": 35.0, "HISS": 37.0, "r²SCAN": 8.6}}], "electron_capture": {"reaction": "v_In(-1) + e⁻ → v_In(-2)", "centre": "repulsive", "energy_released_eV": {"HSE06": 1.73, "DD-r²SCAN": 2.11, "HISS": 2.17, "r²SCAN": 1.36}, "barrier_rests_on_an_extended_curve_in": "HSE06, DD-r²SCAN and r²SCAN", "barrier_on_the_curves_eV": {"HSE06": 0.05}, "Marcus's_barrier_eV": {"HSE06": 0.09, "DD-r²SCAN": 0.15, "HISS": 0.13, "r²SCAN": 0.69}, "emitted_light_eV": {"HSE06": 0.55, "DD-r²SCAN": 0.81, "HISS": 0.79, "r²SCAN": 0.97}, "its_width_at_0_K_eV": {"DD-r²SCAN": 0.52, "HISS": 0.53, "r²SCAN": 0.36}, "absorbed_light_that_frees_the_carrier_eV": {"DD-r²SCAN": 3.28, "HISS": 3.44}, "no_cross_section": "No usable electron–phonon coupling was obtained."}, "hole_capture": {"reaction": "v_In(-2) + h⁺ → v_In(-1)", "centre": "attractive", "energy_released_eV": {"HSE06": 1.29, "DD-r²SCAN": 1.98, "HISS": 1.88, "r²SCAN": 0.43}, "barrier_rests_on_an_extended_curve_in": "HSE06, DD-r²SCAN, HISS and r²SCAN", "barrier_on_the_curves_eV": {"HSE06": 0.02, "HISS": 0.09, "r²SCAN": 0.01}, "Marcus's_barrier_eV": {"HSE06": 0.01, "DD-r²SCAN": 0.11, "HISS": 0.06, "r²SCAN": 0.0}, "emitted_light_eV": {"DD-r²SCAN": 0.8, "HISS": 0.61}, "its_width_at_0_K_eV": {"DD-r²SCAN": 0.48}, "absorbed_light_that_frees_the_carrier_eV": {"HSE06": 2.47, "DD-r²SCAN": 3.27, "HISS": 3.25, "r²SCAN": 0.82}, "no_cross_section": "No usable electron–phonon coupling was obtained."}, "agreement_between_methods": {"the_level_lies": {"in the gap's lower half": "HSE06, DD-r²SCAN, HISS and r²SCAN"}, "the_lower_barrier_on_the_curves_is": {"neither, within 0.05 eV or both too high": "HSE06 and HISS", "the electron's": "DD-r²SCAN", "the hole's": "r²SCAN"}, "the_electron's_capture_is": {"inverted": "HSE06, DD-r²SCAN, HISS and r²SCAN"}, "the_hole's_capture_is": {"inverted": "HSE06, DD-r²SCAN, HISS and r²SCAN"}, "range_of_λ_among_the_hybrids_as_percent_of_its_mean": 18}, "atoms_in_HSE06": {"orbital_that_takes_the_carrier": "By Löwdin's projections at x = 0.5 and one k-point, which can make like atoms differ, it has 80% on O1 (mostly p), and 2% on the half of the atoms that is furthest from the defect.", "bonds_and_near_distances_that_change_most_Å_from_-1_to_-2": ["Zn1–O9 2.208 → 2.408", "In2–O1 2.228 → 2.055", "In1–O1 2.225 → 2.052", "Zn1–O1 2.019 → 1.884", "O4–O6 3.616 → 3.709", "O5–O1 3.644 → 3.722", "O5–O6 4.846 → 4.921", "O7–Ga1 2.161 → 2.088", "O8–Ga2 2.160 → 2.090"], "shortest_distances_between_a_vacancy's_neighbours_Å": ["O–O 3.11 → 3.11 (2.86 in the perfect crystal)", "O–O 3.12 → 3.12 (2.86 in the perfect crystal)", "O–O 3.11 → 3.14 (2.86 in the perfect crystal)", "O–O 3.12 → 3.15 (2.86 in the perfect crystal)", "O–O 3.20 → 3.25 (2.95 in the perfect crystal)", "O–O 3.21 → 3.25 (2.95 in the perfect crystal)"], "columns": "atom | place at x = 0, in Å from the defect's middle | move to x = 1, in Å | moments at x = 0 and 1, in μB | Bader charges likewise", "nearest_atoms": ["O1 | -1.80 -1.04 -1.14 | -0.06 -0.03 0.04 | 0.88 0.00 | -0.73 -1.29", "O2 | 1.80 1.04 1.14 | 0.00 -0.01 0.00 | 0.88 0.87 | -0.73 -0.74", "O3 | 0.03 2.10 -1.18 | 0.01 0.01 0.00 | 0.01 0.01 | -1.31 -1.31", "O4 | -0.03 -2.10 1.18 | 0.01 -0.05 0.03 | 0.01 0.00 | -1.31 -1.32", "O5 | 1.84 -1.03 -1.20 | 0.02 0.00 -0.01 | 0.01 0.01 | -1.31 -1.31", "O6 | -1.84 1.03 1.20 | -0.04 0.03 0.03 | 0.01 0.00 | -1.31 -1.32", "In1 | -1.63 -2.89 0.09 | 0.00 0.10 -0.09 | 0.01 0.00 | 1.98 1.98", "In2 | -3.32 0.04 0.10 | 0.08 -0.05 -0.09 | 0.01 0.00 | 1.98 1.98", "Zn1 | -1.62 -0.94 -3.15 | -0.03 -0.02 0.18 | 0.02 0.00 | 1.36 1.35", "O7 | -3.36 -0.05 -3.40 | -0.02 0.01 -0.04 | 0.01 0.00 | -1.33 -1.34", "O8 | -1.72 -2.89 -3.41 | 0.00 -0.02 -0.04 | 0.01 0.00 | -1.33 -1.34", "O9 | -1.73 -1.00 -5.35 | -0.01 -0.01 -0.02 | 0.00 0.00 | -1.34 -1.35", "Ga1 | -3.36 -0.03 -5.56 | 0.00 -0.01 0.03 | 0.00 0.00 | 1.99 1.99", "Ga2 | -1.71 -2.90 -5.57 | 0.00 0.00 0.03 | 0.00 0.00 | 1.99 1.99"]}, "curves_in_HSE06": {"columns": "x | Q in u½Å | the cell's energy in eV above its own minimum, of v_In(-1) | of v_In(-2). Brackets mark a point that the curve leaves out, as one charge's electrons are changing their state there or before it, and a dash one that wasn't obtained.", "points": ["-1.90 | -5.58 | 2.608 | –", "-1.38 | -4.07 | 1.397 | –", "-0.89 | -2.63 | 0.593 | –", "-0.42 | -1.24 | 0.136 | (1.103)", "0.00 | 0.00 | 0.000 | (0.921)", "0.25 | 0.74 | 0.048 | 0.558", "0.50 | 1.47 | 0.194 | 0.257", "0.75 | 2.21 | 0.432 | 0.066", "1.00 | 2.94 | (0.718) | 0.000", "1.37 | 4.02 | (1.047) | 0.156", "1.71 | 5.04 | – | 0.620", "2.05 | 6.03 | – | 1.422", "2.38 | 7.02 | – | 2.627"]}, "host_crystal": {"primitive_cell_Å": ["6.6346 0.0248 0.0275", "-1.6479 2.8543 0.0000", "1.6985 0.9806 8.6074"], "supercell_matrix": [[-2, -3, 1], [0, 3, -1], [-1, -3, -1]], "nearest_image_Å": 13.2, "means_over_directions_in_r²SCAN": {"optical_permittivity": 4.05, "static_permittivity": 11.9, "mean_longitudinal_optical_phonon_meV": 70}, "masses_of_one_band_and_valley_in_HSE06": {"electron": {"density_of_states": 0.25, "harmonic_mean": 0.25}, "hole": {"density_of_states": 2.1, "harmonic_mean": 1.7}}}, "notes_on_the_results": {"notes_with_values_in_HSE06_unless_they_name_another_method": ["v_In(-1) is never the lowest charge (a negative U), by at least 0.10 eV: 0 and -2 are equal at 1.40 eV from the valence band's edge.", "In HSE06 the carrier changes its orbital on the defect between the minima. The curves keep to one orbital, so barriers beyond that change are less sure."]}, "run_times": ["HSE06 relaxation and search for lower electronic states in our DFT code, 3 runs (167 atoms): 27 to 41 s each on one H200.", "HSE06 in our DFT code: both charges' relaxations, the points of both curves, and the searches for lower electronic states (167 atoms): 267 s on one H200.", "HSE06 relaxation of the perfect supercell, and band edges in the primitive cell, in our DFT code (168 atoms): 20 s on one H200.", "HSE06 electron–phonon couplings with the band edges in our DFT code (167 atoms): 194 s on one H200.", "DD-r²SCAN in our DFT code: both charges' relaxations, the points of both curves, and the searches for lower electronic states (167 atoms): 346 s on one H200.", "DD-r²SCAN relaxation of the perfect supercell, and band edges in the primitive cell, in our DFT code (168 atoms): 27 s on one H200.", "HISS in our DFT code: both charges' relaxations, the points of both curves, and the searches for lower electronic states (167 atoms): 308 s on one H200.", "HISS relaxation of the perfect supercell, and band edges in the primitive cell, in our DFT code (168 atoms): 41 s on one H200.", "r²SCAN in our DFT code: both charges' relaxations, the points of both curves, and the searches for lower electronic states (167 atoms): 1,295 s on 32 vCPUs (AMD EPYC).", "r²SCAN relaxation of the perfect supercell, and band edges in the primitive cell, in our DFT code (168 atoms): 18 s on 32 vCPUs (AMD EPYC)."]}